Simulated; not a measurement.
{"formula": "Co2NiCu", "space_group": "R3m", "property": "relaxed structure and formation energy", "method": {"name": "r²SCAN", "program": "dft", "known_error": "On magnetic metals in our tests, it missed measured formation enthalpies by 0.08 eV per atom and volumes by 2% on average. Its competing phases and elements may have used any of our builds. Put on one zero, their energies agreed within 0.13 meV per atom in nine of ten, but about one magnetic run in fifty ended in another state."}, "notes": ["A learned potential took the relaxation's first steps, and DFT finished it. No distortion of lower symmetry was looked for, except any that an order of spins or orbitals brings, so the crystal may be unstable against one.", "The hull is built from a list of measured and predicted phases of these elements, in the same method. Most of those were relaxed by a learned potential and then loosely by DFT, which in a few left the potential's cell as it was.", "In our tests the cohesive energies of 22 transition metals missed by 0.4 eV per atom on average, and a compound carries its elements' errors in proportion.", "The states at the Fermi level are averaged over about 0.1 eV.", "A label such as Co1 counts that element's sites, in the structure's order.", "The formation energy is relative to ferromagnetic fcc Co (lower in r²SCAN than its usual form), ferromagnetic fcc Ni and fcc Cu.", "Our list of phases has no other structure of this formula, so none was compared.", "r²SCAN puts the magnetic metals Cr, Fe and Co too low in energy beside many of their compounds, so one that has been made can seem unstable, most of all where that element is among its competing phases. In our tests, the formation energies of CoSb, Co₂P, Zr₂Co, HfCo₂, FeGe, FeSi and Cr₃Si lay about 0.1 to 0.2 eV per atom above measured ones, but those of Pt's alloys with Cr or Fe (CrPt₃, FePt, FePt₃ and Fe₃Pt) lay about as far below.", "r²SCAN can give a metal moments that are too large, or that the real one lacks, and can choose the wrong order."], "caution": "Some of these results are doubtful; see the notes after them.", "structure": {"cell": {"a": 2.477, "c": 24.478}, "sites": [["Co", "3a", 0, 0, 0], ["Co", "3a", 0, 0, 0.2529], ["Ni", "3a", 0, 0, 0.5041], ["Cu", "3a", 0, 0, 0.7529]], "relaxed_in": "r²SCAN", "before_relaxation": {"source": "a calculated one from the Alexandria database", "space_group": "R3m", "cell": {"a": 2.497, "c": 24.678}, "sites": [["Co", "3a", 0, 0, 0], ["Co", "3a", 0, 0, 0.2536], ["Ni", "3a", 0, 0, 0.5046], ["Cu", "3a", 0, 0, 0.7531]]}}, "values": {"formation_energy_eV_per_atom": 0.054, "energy_above_hull_meV_per_atom": 71, "cohesive_energy_eV_per_atom": 4.45, "band_gap_eV": 0.0, "states_at_fermi_level_per_eV_per_atom": 0.76, "unenhanced_sommerfeld_coefficient_mJ_per_K2_per_mol_of_atoms": 1.79, "density_g_per_cm3": 9.2, "volume_Å3_per_atom": 10.84, "magnetic_order": "antiferromagnetic", "kind_of_order_is_decided_in_this_method": false, "net_moment_μB_per_formula_unit": 0.0, "dimensions_of_bonding": 3, "is_polar": true, "nearest_neighbours_Å": {"Co–Co": 2.43, "Co–Ni": 2.47, "Cu–Cu": 2.48}, "neighbours": {"Co1": "9 Co (3 at 2.43 and 6 at 2.48 Å) and 3 Cu at 2.55 Å [cuboctahedron]", "Co2": "9 Co (3 at 2.43 and 6 at 2.48 Å) and 3 Ni at 2.47 Å [cuboctahedron]", "Ni": "3 Co at 2.47 Å, 6 Ni at 2.48 Å and 3 Cu at 2.51 Å [cuboctahedron]", "Cu": "6 Cu at 2.48 Å, 3 Ni at 2.51 Å and 3 Co at 2.55 Å [cuboctahedron]"}, "lowest_mixture_of_other_formulas": [{"formula": "Co3Ni", "space_group": "P6_3/mmc", "share_of_atoms": 0.5, "formation_energy_eV_per_atom": -0.021, "structure_is_from": "the Materials Project"}, {"formula": "CoNi", "space_group": "Pmma", "share_of_atoms": 0.25, "formation_energy_eV_per_atom": -0.024, "structure_is_from": "our own calculations"}, {"formula": "Cu", "share_of_atoms": 0.25}], "energy_above_that_mixture_meV_per_atom": 71}, "notes_on_the_results": {"notes": ["The magnetic order is undecided, since the lowest states are too close to rank with confidence."]}, "run_times": {"relaxation_and_ground_state": ["The learned potential PET-OMat, first guess at the structure, which DFT may not use (4 atoms): 8 s on 4 vCPUs (Intel Xeon).", "r²SCAN single point, 18 runs: from 6 s (4 atoms, 256 k-points, spin-polarised) to 69 s (8 atoms, 392 k-points, spin-polarised, light settings) on 4 vCPUs (AMD EPYC), summing to 8.1 min.", "r²SCAN single point, 2 runs (spin-polarised): 31 s (16 atoms, 256 k-points, light settings) and 59 s (8 atoms, 2,700 k-points) on 16 vCPUs.", "r²SCAN relaxation, 2 runs (4 atoms, 1,024 k-points, spin-polarised, 6 steps): 22 to 24 s each on 4 vCPUs (AMD EPYC).", "r²SCAN relaxation, 5 runs (spin-polarised): from 30 s (4 atoms, 5,400 k-points, 6 steps) to 58 s (4 atoms, 5,488 k-points, 5 steps) on 16 vCPUs, summing to 3.1 min.", "r²SCAN single point with band energies (8 atoms, 2,700 k-points, bands at 266 k-points, spin-polarised): 46 s on 16 vCPUs (Intel Xeon).", "Together these used 2.0 vCPU-hours."]}}